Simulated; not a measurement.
{"formula": "Mg2SiO4", "space_group": "Pnma", "property": "lattice thermal conductivity", "of": {"temperature_K": 600}, "method": {"name": "the phonons' Boltzmann equation with three-phonon, four-phonon and isotope scattering, and wave-like tunnelling between branches, on forces from r²SCAN", "program": "Our DFT code, phono3py 4.13 and FourPhonon 1.3, with our own scripts for the force constants", "known_error": "In our test of r²SCAN near 300 K on 44 crystals that are bonded in three dimensions, it lay typically 13% above single crystals' measured values and 50% above polycrystals', and one in ten was off by a factor of 2."}, "notes": ["The conductivity is a mean over directions, for the perfect lattice as it is at 0 K, whether or not that survives to this temperature.", "The force constants were fitted to the forces in 50 randomly displaced supercells, with Born charges found by perturbation theory in our DFT code with r²SCAN.", "The strongest bonds set the cubic forces' share, which says little of a loosely held atom.", "The carriers' medians are weighted by the heat that each mode carries, and that of the free path needn't be the product of the other two. These medians follow whichever modes still carry the heat, so more scattering can raise them.", "The carriers' speed along a direction is only its part that way, and the figures that name no direction are of the mean.", "Branches are counted from the lowest at each wavevector.", "The phonons' mesh has 189 wavevectors, and a listed mode's share of the heat is that of all its equivalent wavevectors together. The modes nearest Γ also stand for the longer waves that the mesh misses, so their shares, and those of the lowest frequencies, depend on the mesh.", "Tunnelling between branches is in the conductivity, and is left out of the shares of the heat and of the medians. Tunnelling isn't calculated again for any figure in grains, with one isotope or without four-phonon scattering.", "The grains' walls are taken to scatter every phonon.", "Wavevectors q are in the reciprocal axes of the conventional cell.", "The remaining notes are on the crystal's structure and ground state.", "The gap in r²SCAN is typically 20 to 30% too narrow, by our tests."], "caution": "The crystal's structure or ground state is in some doubt; see the notes after the results.", "values": {"conductivity_W_per_m_K": 5.4, "conductivity_by_axis_W_per_m_K": {"a": 3.4, "b": 6.0, "c": 7.0}, "isotopically_pure_conductivity_W_per_m_K": 5.5, "conductivity_in_100_nm_grains_W_per_m_K": 4.6, "lattice_thermal_diffusivity_mm2_per_s": 1.5, "isochoric_heat_capacity_MJ_per_m3_K": 3.55, "heat_carriers": {"median_free_path_nm": 11, "median_speed_km_per_s": 4.8, "median_lifetime_ps": 2.1, "percent_of_heat_capacity_that_carries_half_the_heat": 1.0}, "heat_carriers_along_the_best_direction": {"median_speed_km_per_s": 3.7, "median_lifetime_ps": 2.1, "percent_of_heat_capacity_that_carries_half_the_heat": 0.62}, "heat_carriers_along_the_worst_direction": {"median_speed_km_per_s": 3.6, "median_lifetime_ps": 3.1, "percent_of_heat_capacity_that_carries_half_the_heat": 0.31}, "frequency_below_which_heat_is_carried_cm-1": {"50%": 122, "90%": 267}, "percent_of_heat_by_frequency_cm-1": {"0 to 100": 42, "100 to 150": 22, "150 to 200": 19, "200 to 250": 7, "250 to 300": 2, "300 to 350": 1, "350 to 400": 1, "400 to 450": 1, "450 to 500": 1, "over 500": 5}, "percent_of_heat_by_branch": {"1": 17, "2": 26, "3": 19, "4": 7, "5": 7, "6": 2, "7 to 84": 22}, "modes_that_carry_the_most_heat": [{"branch": 3, "at": "q = (0, 0, 1/9)", "equivalent_wavevectors": 2, "frequency_cm-1": 79, "speed_km_per_s": 10.0, "lifetime_ps": 12, "percent_of_heat": 5.7}, {"branch": 2, "at": "q = (0, 1/7, 1/9)", "equivalent_wavevectors": 4, "frequency_cm-1": 63, "speed_km_per_s": 5.5, "lifetime_ps": 14, "percent_of_heat": 4.1}, {"branch": 2, "at": "q = (1/3, 0, 1/9)", "equivalent_wavevectors": 4, "frequency_cm-1": 71, "speed_km_per_s": 5.1, "lifetime_ps": 12, "percent_of_heat": 3.8}, {"branch": 3, "at": "q = (0, 1/7, 0)", "equivalent_wavevectors": 2, "frequency_cm-1": 68, "speed_km_per_s": 8.4, "lifetime_ps": 8.2, "percent_of_heat": 3.0}, {"branch": 3, "at": "q = (0, 1/7, 1/9)", "equivalent_wavevectors": 4, "frequency_cm-1": 100, "speed_km_per_s": 8.8, "lifetime_ps": 3.1, "percent_of_heat": 2.2}, {"branch": 2, "at": "q = (1/3, 1/7, 1/9)", "equivalent_wavevectors": 8, "frequency_cm-1": 82, "speed_km_per_s": 5.0, "lifetime_ps": 4.5, "percent_of_heat": 2.2}, {"branch": 3, "at": "q = (1/3, 0, 0)", "equivalent_wavevectors": 2, "frequency_cm-1": 86, "speed_km_per_s": 7.5, "lifetime_ps": 4.4, "percent_of_heat": 2.0}, {"branch": 1, "at": "q = (1/3, 1/7, 1/9)", "equivalent_wavevectors": 8, "frequency_cm-1": 75, "speed_km_per_s": 4.7, "lifetime_ps": 3.8, "percent_of_heat": 1.6}], "heat_capacity_weighted_anharmonic_linewidth_percent_of_frequency": 2.7, "cubic_forces_at_classical_thermal_displacements_percent_of_harmonic": 19, "four_phonon_percent_of_heat_carrying_phonons_scattering": 8, "tunnelling_percent_of_conductivity": 15}, "structure": {"cell": {"a": 10.183, "b": 5.974, "c": 4.752}, "sites": [["Mg", "4a", 0, 0, 0], ["Mg", "4c", 0.2233, 0.25, 0.4911], ["Si", "4c", 0.4062, 0.25, 0.9259], ["O", "4c", 0.0535, 0.25, 0.722], ["O", "4c", 0.4084, 0.25, 0.266], ["O", "8d", 0.163, 0.5326, 0.2765]], "relaxed_in": "r²SCAN", "starting_structure": "a measured one from the Crystallography Open Database"}, "ground_state": {"method": "r²SCAN", "program": "our DFT code", "energy_above_hull_meV_per_atom": 0, "magnetic_order": "none"}, "notes_on_the_results": {"notes": ["The conductivity would be 9% higher without four-phonon scattering, and unchanged in the relaxation-time approximation.", "Our own correction for the longest sound waves, which phono3py's mesh samples poorly, gives 12% of the conductivity.", "A separate calculation of its harmonic spectrum, by frozen waves, found no imaginary mode at its own wavevectors.", "The remaining notes are on the crystal's structure and ground state.", "Only estimates put some other structures of this formula higher, so one may still be lower. They rest partly on a stored DFT result in ABINIT's r²SCAN, shifted by a fit to the scale of our DFT code's r²SCAN, and partly on structures that a learned potential relaxed, and DFT didn't."]}, "run_times": {"this_property": ["Drawing of randomly displaced supercells: 2 s on 4 vCPUs (AMD EPYC).", "Our DFT code, r²SCAN single point, 54 runs: from 9 s (84 atoms, 2×2×2 k-mesh) to 70 s (140 atoms, 6 k-points) on 16 vCPUs, summing to 23 min.", "Our DFT code, r²SCAN DFPT permittivity and Born charges with their ground state (28 atoms, 36 k-points): 81 s on 16 vCPUs (AMD EPYC).", "phono3py and FourPhonon, phonon Boltzmann transport with three-phonon scattering and randomly sampled four-phonon processes, after a fit of force constants to given forces (28 atoms, 189 three-phonon q-points): 5.2 min on 16 vCPUs (Intel Xeon).", "Together these used 7.8 vCPU-hours."]}}